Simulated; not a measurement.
{"formula": "CoAl", "space_group": "Pm-3m", "property": "relaxed structure and ground state", "method": {"name": "OFR2", "program": "VASP 6.6.1", "in_general": "The crystal is relaxed with density functional theory in VASP, a plane-wave PAW code, using OFR2, a meta-GGA functional that takes the density's Laplacian in place of the orbitals' kinetic energy, with spin. DFT starts from a learned potential's guess (PET-MAD or PET-OMat) where that lies near the starting structure, and from the starting structure too where the guess goes far. A few collinear magnetic orders are tried wherever a moment survives, and the relaxation keeps the starting symmetry unless such an order lowers it. All this is at 0 K, for perfectly ordered crystals, without zero-point energy, spin–orbit coupling, a Hubbard U or long-range dispersion forces. VASP gives the energies, forces and stresses, and our own optimiser moves the atoms and the cell, with the stress corrected for the finite cutoff. In our tests 14 of 17 magnets with up to four atoms gave a result, for 4 to 38 core-hours each, and most larger ones hadn't after three hours on 16 CPUs. Its stress missed its energy's slope by enough to move the volumes of elemental H, Mn and Fe by 4 to 5%, and its forces on Zr were noisy by up to 0.08 eV/Å. Two elements that it doesn't take here converged in it to energies that seem too low by over 0.1 eV per atom, and a compound could do the same.", "caveats": ["In our tests this functional took one or more elements, which it isn't run on, to energies that seem too low by over 0.1 eV per atom. A compound could do the same."]}, "structure": {"cell": {"a": 2.819}, "sites": [["Co", "1a", 0, 0, 0], ["Al", "1b", 0.5, 0.5, 0.5]], "relaxed_in": "OFR2", "starting_structure": "a calculated one from the Open Quantum Materials Database", "before_relaxation": {"space_group": "Pm-3m", "cell": {"a": 2.82}, "sites": [["Co", "1a", 0, 0, 0], ["Al", "1b", 0.5, 0.5, 0.5]]}}, "values": {"volume_Å3_per_atom": 11.2, "density_g_per_cm3": 6.37, "formation_energy_eV_per_atom": -0.593, "band_gap_eV": 0.0, "magnetic_order": "none"}, "notes_on_the_results": {"notes": ["Relaxed CoAl: space group Pm-3m, 2 atoms in the primitive cell, 11.20 Å³ per atom, 6.37 g/cm³", "Neighbours: Co has 8 Al at 2.44 Å and 6 Co at 2.82 Å. Al has 8 Co at 2.44 Å and 6 Al at 2.82 Å.", "Formation energy: −0.593 eV per atom, from ferromagnetic hcp Co (space group P6_3/mmc) and fcc Al (space group Fm-3m).", "Magnetism: no moments. No lower state came from starting with parallel or opposed spins. The first, coarse run had moments, which died in the relaxation.", "Band gap (OFR2): none, so it is a metal. The density of states at the Fermi level, averaged over about 0.1 eV, is 0.33 per eV per atom."]}, "run_times": {"this_calculation": ["VASP, OFR2 single point, 8 runs (light settings): from 19 s (2 atoms, 2,048 k-points) to 2.5 min (2 atoms, 256 k-points, spin-polarised) on 4 vCPUs, summing to 9.9 min.", "The learned potential PET-OMat, finite-difference Hessian to precondition DFT's relaxation, 3 runs (2 atoms): 7 to 9 s each on 4 vCPUs (AMD EPYC), summing to 23 s.", "VASP, OFR2 relaxation, 3 runs (2 atoms): from 2.1 min (2,048 k-points, spin-polarised, 2 steps) to 2.3 min (5,324 k-points, 3 steps) on 4 vCPUs (AMD EPYC), summing to 6.6 min.", "VASP, OFR2 single point with band energies (2 atoms, 2,048 k-points, bands at 176 k-points): 55 s on 4 vCPUs (AMD EPYC).", "Together these used 71 vCPU-minutes."]}}